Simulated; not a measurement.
{"formula": "MnBi", "space_group": "P6_3/mmc", "property": "surface energy and work function", "of": {"face": "(1 1 -2 2)", "termination": "half a plane of Mn, with Bi at 0.88 Å beneath it as cut"}, "method": {"name": "r²SCAN on a slab", "program": "dft", "known_error": "In our r²SCAN tests on four faces of Fe and Ni, work functions were 0.25 to 1.0 eV too low, and Fe's mean surface energy matched measurement; other magnets' are untested."}, "notes": ["The slab was started in the crystal's magnetic order, and no other was tried at the face.", "The surface stress is rough: in our test on one face of a metal, it went from 0.8 to 1.9 N/m with the mesh and the thickness.", "The moments are sizes, for each element's outermost atoms, however deep those lie. Each is within a sphere whose radius is about 0.4 of its atom's shortest bond, so a change in that bond at the face changes the value by that alone.", "The cut leaves half of one plane on each side, and a face that ends in a whole plane can have very different values.", "The cut breaks 18.0 Mn–Bi (2.91 Å) and 3.6 Mn–Mn (3.03 Å) bonds per nm², for the two new faces together.", "The slab is bare and stoichiometric. A learned potential (PET-OMat) chose its cut and starting positions, from which r²SCAN relaxed it. A reconstruction may have been missed, and no other thickness was tried.", "The values leave out spin–orbit coupling.", "The remaining notes are on the crystal's structure and ground state.", "r²SCAN can give a metal moments that are too large, or that the real one lacks, and can choose the wrong order.", "r²SCAN's large moments on Mn made several metals' volumes over 5% too large in our tests."], "caution": "Some of these results are doubtful; see the notes after them.", "values": {"surface_energy_J_per_m2": 0.6, "work_function_eV": 4.19, "tensile_surface_stress_averaged_over_directions_N_per_m": 0.0, "outer_atoms_move_out_from_slab_middle_A": {"Mn": -2.53}, "moment_within_spheres_of_topmost_atoms_μB": {"Mn": 3.85}, "their_moment_within_spheres_in_the_crystal_μB": {"Mn": 4.13}}, "structure": {"cell": {"a": 4.305, "c": 6.062}, "sites": [["Mn", "2a", 0, 0, 0], ["Bi", "2c", "1/3", "2/3", 0.25]], "relaxed_in": "r²SCAN", "starting_structure": "a measured one from the Crystallography Open Database", "slab": {"atoms": 24, "thickness_A": 10.5, "surface_cell": {"a": 7.44, "b": 7.46, "gamma": 90.0}}}, "ground_state": {"method": "r²SCAN", "program": "dft", "energy_above_hull_meV_per_atom": 0, "magnetic_order": "ferromagnetic"}, "notes_on_the_results": {"notes": ["Relaxing forms new Mn–Bi bonds of 2.79 Å in place of severed ones.", "It moves Mn atoms by up to 2.8 Å, so the values are of a face that has rearranged, and may no longer end as it was cut."]}, "run_times": {"this_property": ["The learned potential PET-OMat, first guess at the structure, which DFT may not use (4 atoms): 9 s on 4 vCPUs (AMD EPYC).", "The learned potential PET-OMat, screening and relaxations of candidate slabs, 3 runs (at most 96 atoms): from 25 s (1 face) to 1.9 min (13 faces) on 16 vCPUs, summing to 2.7 min.", "r²SCAN relaxation in a fixed cell, 4 runs (spin-polarised, cell with vacuum): from 27 s (12 atoms, 54 k-points, 4 steps) to 3.0 min (24 atoms, 45 k-points, 4 steps) on 16 vCPUs (Intel Xeon), summing to 7.5 min.", "r²SCAN single point, 5 runs (spin-polarised): from 26 s (12 atoms, 117 k-points, cell with vacuum) to 3.1 min (24 atoms, 64 k-points, cell with vacuum) on 16 vCPUs, summing to 8.3 min.", "r²SCAN single point, 2 runs (4 atoms, spin-polarised): 84 s (2,106 k-points) and 2.4 min (2,368 k-points) on 4 vCPUs (Intel Xeon).", "Together these used 5.2 vCPU-hours.", "These runs were for 4 cuts of its faces together."]}}